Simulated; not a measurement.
{"property": "segregation of a dopant, solute or vacancy to a planar fault", "host": "Ag", "host_structure": "fcc", "fault": "intrinsic stacking fault on (1 1 1)", "guest": "Ru on a site of Ag", "series": ["Guests on sites of Ag at the intrinsic stacking fault on (1 1 1) in fcc Ag"], "definition": "A segregation energy is that of the cell with the guest at a site, less that with it at the reference, 13.0 Å from the fault's middle. A negative one means that the fault binds the guest.", "method": "r²SCAN, with plane waves and PAW, in a fixed periodic cell of 132 sites, in which the faults lie 26 Å apart and the guest 10.1 Å from its images. The learned potential PET-MAD, which knows no charge, relaxed 15 starts, with the guest or its neighbours pushed off each site. r²SCAN relaxed every atom, from each ideal site, keeping each start's symmetry. The plane waves faded out smoothly about a cutoff of 450 eV, with Gaussian smearing of 0.2 eV, and energies are taken to zero width. It was relaxed on 4×4×1 k-points, and its energy is on 6×6×2. The DFT code's search for lower electronic states ran on each final structure, on the coarser mesh, and included magnetic ones. PBEsol and RPBE repeated the main sites as single points on r²SCAN's structures, at 360 and 360 eV. The structures were scaled by 0.988 for PBEsol and 1.026 for RPBE, which brings the pure host to that functional's own volume. There is no spin–orbit coupling, and no vibration or temperature. Neighbours are listed out to 3.54 Å, or to 1.22 times the nearest one's distance if that is more.", "known_errors": "No segregation energy has been checked directly. The changes that they imply in an intrinsic fault's energy missed their check against four measured alloys of Cu and Ag, with 5 to 10% of solute: all fell, as measured, but the median error was 75% (8 mJ/m²), and the three of Cu fell too far. Wider or longer cells, or denser k-meshes, moved the energies of ten substitutional solutes in nonmagnetic elemental metals by 0.005 eV (5%) on average, and at most by 0.02. Larger cells weren't tried in compounds. A search with three times the starts and no symmetry changed one of 13 cases drawn at random, none of them an interstitial, by over 0.01 eV. That was Ni in TiN, by 0.06, which can leave its site in several directions. A metal's expansion is an estimate, corrected by the finer mesh's stress and a guessed stiffness, and can differ by 0.05 Å from its relaxed structure's.", "doubts": ["Some of these results are doubtful; see the notes after them."], "segregation_energy_on_the_site_nearest_the_fault's_middle_eV": {"r2SCAN": 0.111, "PBEsol": 0.072, "RPBE": 0.044}, "agreement": "The methods agree on the sign. They span 0.067, or 89% of their mean size.", "lowest_site_near_the_fault": {"height_ang": -5.93, "segregation_energy_eV": {"r2SCAN": 0.001, "PBEsol": 0.001, "RPBE": 0.001}}, "sites": [{"height_ang": -1.19, "segregation_energy_eV": {"r2SCAN": 0.111, "PBEsol": 0.072, "RPBE": 0.044}, "r2SCAN": {"without_the_guest": {"stacking": "hexagonal", "neighbours_ang": "9 Ag at 2.904, 3 Ag at 2.910", "bader_charge_e": 0.0}, "neighbours_ang": "9 Ag at 2.875, 3 Ag at 2.887", "move_off_the_site_ang": 0.01, "bader_charge_e": 0.01, "moment_muB": 1.5, "segregation_on_the_coarser_mesh_eV": 0.105}}, {"height_ang": -3.56, "segregation_energy_eV": {"r2SCAN": 0.014, "PBEsol": 0.026, "RPBE": 0.016}, "r2SCAN": {"without_the_guest": {"stacking": "cubic", "neighbours_ang": "12 Ag at 2.904", "bader_charge_e": 0.0}, "neighbours_ang": "3 Ag at 2.874, 9 Ag at 2.880", "move_off_the_site_ang": 0.0, "bader_charge_e": 0.04, "moment_muB": 1.64, "segregation_on_the_coarser_mesh_eV": 0.015}}, {"height_ang": -5.93, "segregation_energy_eV": {"r2SCAN": 0.001, "PBEsol": 0.001, "RPBE": 0.001}, "r2SCAN": {"without_the_guest": {"stacking": "cubic", "neighbours_ang": "12 Ag at 2.903", "bader_charge_e": 0.0}, "neighbours_ang": "6 Ag at 2.875, 6 Ag at 2.880", "move_off_the_site_ang": 0.0, "bader_charge_e": 0.04, "moment_muB": 1.62, "segregation_on_the_coarser_mesh_eV": 0.004}}, {"height_ang": -10.67, "segregation_energy_eV": {"r2SCAN": 0.0}, "r2SCAN": {"without_the_guest": {"stacking": "cubic", "neighbours_ang": "12 Ag at 2.903", "bader_charge_e": 0.0}, "neighbours_ang": "6 Ag at 2.875, 6 Ag at 2.880", "move_off_the_site_ang": 0.0, "bader_charge_e": 0.04, "moment_muB": 1.62, "segregation_on_the_coarser_mesh_eV": 0.0}}, {"height_ang": 13.04, "role": "the reference", "stands_at_eV": 0.0, "r2SCAN": {"without_the_guest": {"stacking": "cubic", "neighbours_ang": "12 Ag at 2.903", "bader_charge_e": 0.0}, "neighbours_ang": "6 Ag at 2.875, 6 Ag at 2.880", "move_off_the_site_ang": 0.0, "bader_charge_e": 0.04, "moment_muB": 1.62}}], "change_in_the_fault's_energy_for_each_percent_of_those_sites_mJ_per_m2": {"about": "It's an estimate for dilute guests spread at random, with no segregation. One part sums the energies on the 6 atomic planes of Ag nearest the fault, and is uncertain by about 0.7, from the reference alone. The other is from the fault's own stress, as each per cent changes the lattice by −0.054%, taken as alike along all axes.", "r2SCAN": 5.4, "its_parts": {"from_the_sites": 5.5, "from_the_lattice": -0.1}}, "relaxation_volume_at_the_reference_from_the_cell's_pressure_r2SCAN_ang3": -2.8, "clean_fault_r2SCAN": {"energy_mJ_per_m2": 18.7, "expansion_along_the_normal_ang": 0.02, "volume_for_each_site_ang3": 17.3}, "perfect_crystal_r2SCAN": {"space_group": "Fm-3m (225)", "unstrained_cell_to_which_the_indices_refer": {"a_ang": 4.105, "b_ang": 4.105, "c_ang": 4.105, "alpha": 90.0, "beta": 90.0, "gamma": 90.0}, "bulk_modulus_at_fixed_shape_and_sites_GPa": 103}, "structures_r2SCAN": {"about": "The atoms are those nearest the guest, in Å from it, with z along the fault's normal.", "cell_ang": [[8.708, -5.028, 0.0], [0.0, 10.055, 0.0], [0.0, 0.0, 26.087]], "at_a_height_of_-1.19_ang": ["Ru 0.000 0.000 0.000", "Ag 1.438 2.488 -0.007", "Ag 2.874 0.001 -0.007", "Ag -1.436 -2.489 -0.007", "Ag 1.436 -2.489 -0.007", "Ag -2.874 0.001 -0.007", "Ag -1.438 2.488 -0.007", "Ag 1.436 0.829 2.353", "Ag 0.000 -1.658 2.353", "Ag -1.436 0.829 2.353", "Ag 1.436 0.829 -2.363", "Ag 0.000 -1.659 -2.363", "Ag -1.436 0.829 -2.363", "Ag -2.908 -1.679 2.368", "Ag 2.908 -1.679 2.368", "Ag 0.000 3.357 2.368", "Ag -2.908 -1.679 -2.378", "Ag 2.908 -1.679 -2.378", "Ag 0.000 3.357 -2.378", "Ag 0.000 0.000 4.743", "Ag 2.899 3.349 2.366", "Ag 4.350 0.836 2.366", "Ag -1.451 -4.185 2.366", "Ag 1.451 -4.185 2.366", "Ag -4.350 0.836 2.366", "Ag -2.899 3.349 2.366", "Ag -4.350 -2.511 -0.007", "Ag 0.000 5.023 -0.007", "Ag 4.350 -2.511 -0.007", "Ag 2.898 3.349 -2.373"], "at_the_reference": ["Ru 0.000 0.000 0.000", "Ag 1.439 0.831 -2.346", "Ag -1.439 -0.831 2.346", "Ag 1.439 -0.831 2.346", "Ag 0.000 -1.662 -2.346", "Ag 0.000 1.662 2.346", "Ag -1.439 0.831 -2.346", "Ag 1.440 2.494 0.000", "Ag 2.880 0.000 0.000", "Ag -1.440 -2.494 0.000", "Ag 1.440 -2.494 0.000", "Ag -2.880 0.000 0.000", "Ag -1.440 2.494 0.000", "Ag 2.908 1.679 2.367", "Ag -2.908 -1.679 -2.367", "Ag 0.000 -3.358 2.367", "Ag 2.908 -1.679 -2.367", "Ag -2.908 1.679 2.367", "Ag 0.000 3.358 -2.367", "Ag 1.453 0.839 4.729", "Ag -1.453 -0.839 -4.729", "Ag 0.000 -1.678 4.729", "Ag 1.453 -0.839 -4.729", "Ag -1.453 0.839 4.729", "Ag 0.000 1.678 -4.729", "Ag -4.352 -0.835 2.365", "Ag 2.899 3.351 -2.365", "Ag -2.899 -3.351 2.365", "Ag 4.352 0.835 -2.365", "Ag -1.453 -4.186 -2.365"]}, "notes_on_the_results": {"doubts": ["In PBEsol the largest moments at the main sites are 0, 0, 0 and 0 μB, unlike r²SCAN's, so its energies are of another magnetic state."]}, "run_times": ["r²SCAN relaxation of the perfect crystal, in the DFT code (1 atoms): 11 s on 8 vCPUs (AMD EPYC).", "r²SCAN relaxation of a fault, with single points of it and of the perfect crystal, in the DFT code (11 atoms): 228 s on 16 vCPUs (AMD EPYC).", "a search of a guest's sites and forms on the learned potential PET-MAD (132 atoms): 56 s on 16 vCPUs (AMD EPYC).", "r²SCAN runs of the wide cell without a guest, in the DFT code, 2 runs (132 atoms): 181 to 190 s each on 16 vCPUs (AMD EPYC, Intel Xeon).", "r²SCAN relaxation and single point of a guest at one site, in the DFT code, 5 runs (132 atoms): 1,906 to 10,884 s each on 16 vCPUs (AMD EPYC, Intel Xeon).", "PBEsol search for the perfect crystal's volume, in the DFT code (1 atoms): 5 s on 8 vCPUs (AMD EPYC).", "PBEsol single points on r²SCAN's structures, in the DFT code, 4 runs (132 atoms): 519 to 1,499 s each on 16 vCPUs (Intel Xeon, Intel Xeon 6975P-C).", "RPBE search for the perfect crystal's volume, in the DFT code (1 atoms): 6 s on 8 vCPUs (AMD EPYC).", "RPBE single points on r²SCAN's structures, in the DFT code, 4 runs (132 atoms): 608 to 2,824 s each on 16 vCPUs (AMD EPYC, Intel Xeon)."]}